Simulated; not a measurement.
{"formula": "La2MgRh5B2", "space_group": "P4/mbm", "property": "electric field gradients and quadrupole couplings", "method": {"name": "r²SCAN", "program": "dft", "known_error": "In our tests on 74 crystals, 83 quadrupole couplings of various elements lay typically 10% from the measured ones, and within 25% four times in five, though small ones can be far off."}, "notes": ["The gradients are for atoms at rest. Vzz is the tensor's principal value of largest size. A coupling is the size of eQVzz/h, for the isotope's tabulated quadrupole moment Q (Stone, IAEA, INDC(NDS)-0833, 2021). A site's number counts its element's sites in the structure's order."], "caution": "Some of these results are doubtful; see the notes after them.", "values": {"sites": {"La": {"Vzz_1e21_V_per_m2": 30.2, "asymmetry": 0.24, "isotope": "139La", "quadrupole_coupling_size_MHz": 150, "highest_NQR_line_MHz": 32.0}, "Mg": {"Vzz_1e21_V_per_m2": 0.39, "asymmetry": 0.0, "isotope": "25Mg", "quadrupole_coupling_size_MHz": 1.86, "highest_NQR_line_MHz": 0.557}, "Rh1": {"Vzz_1e21_V_per_m2": -10.6, "asymmetry": 0.68}, "Rh2": {"Vzz_1e21_V_per_m2": 7.5, "asymmetry": 0.51}, "B": {"Vzz_1e21_V_per_m2": 0.42, "asymmetry": 0.56, "Vzz_axis": "at right angles to c", "isotope": "11B", "quadrupole_coupling_size_MHz": 0.408, "highest_NQR_line_MHz": 0.214}}}, "structure": {"cell": {"a": 9.882, "c": 3.215}, "sites": [["La", "4g", 0.1775, 0.6775, 0], ["Mg", "2a", 0, 0, 0], ["Rh", "2c", 0, 0.5, 0.5], ["Rh", "8j", 0.0699, 0.2314, 0.5], ["B", "4g", 0.3798, 0.8798, 0]], "relaxed_in": "r²SCAN", "starting_structure": "a calculated one from the Alexandria database"}, "ground_state": {"method": "r²SCAN", "program": "dft", "energy_above_hull_meV_per_atom": 55, "magnetic_order": "none"}, "notes_on_the_results": {"notes": ["By Löwdin's projections, B's p orbital along the axis of Vzz holds 0.78 electrons, and the two across it 0.85 each on average. These counts move charge from anions to cations, so they compare only between sites with like neighbours, and to about 0.03 electron. In our tests an imbalance of under 0.2 electron followed the gradient poorly.", "At La, Mg, Rh1 and Rh2, a coarser mesh of k-points may change the gradient by up to a quarter, or by 0.04 × 10²¹ V/m² where it is small."]}, "run_times": {"this_property": ["r²SCAN single point with electric field gradients, 2 runs (20 atoms): 22 s (288 k-points) and 36 s (600 k-points) on 16 vCPUs (Intel Xeon).", "r²SCAN single point (20 atoms, 288 k-points): 33 s on 16 vCPUs (Intel Xeon).", "Together these used 24 vCPU-minutes."]}}